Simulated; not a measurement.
{"material": "amorphous SiO₂/largely crystalline HfO₂ with an oxide layer of 75% In and 25% Ti", "family": "dipole layers between amorphous silica and largely crystalline hafnia", "design": {"dopant": "In", "codopant": "Ti", "share": 25}, "added_cations_1e14_per_cm2": {"In": 5.44, "Ti": 1.81}, "method": "Learned potentials made this structure. NEP89 quenched the two films, and PET-MAD relaxed them, and then, with every mass set to 25 u, melted the middle of the stack at 5000 K, held it at 3200 K for 4.5 ps, cooled it to 1400 K in 9 ps and then to 100 K, and relaxed it. r²SCAN at 500 eV (PAW, Γ point, dipole correction) then relaxed it for up to 12 steps, towards 0.12 eV/Å. Atoms tagged 0 stayed where the potentials put them, and those tagged 2 moved as one body. The undoped stacks' and crystalline oxides' values were calculated beforehand in the DFT code, with the same PAW files. A threshold shift is the vacuum step of a blank, which is the same stack with a layer of HfO₂, less this stack's.", "check_against_measurements": "This method missed its check: for six elements, differences between mean shifts were 0.32 V off, where 0.25 was allowed and predicting no change gives 0.44. That supports a large change's direction, and not its size. The other quantities are unchecked. No measured shift was compared for In. Measured with Ti alone, in other stacks: about +0.25 V for 1 nm of its oxide (Maeng et al., Applied Physics Letters 96, 082905, 2010).", "limits": "There is no silicon channel, gate metal or fixed charge, and the layer was put at the interface by hand. The potentials have no explicit long-range electrostatics. PET-MAD's energies favour large dipoles more than r²SCAN's do, so it probably exaggerates differences between layers. The slab's free faces can set its gap. The melt's height is fixed by an assumed volume for each oxide, which the added thickness mostly repeats.", "note": "This is one small glass. Its step scatters from glass to glass by 0.6 to 1.2 V, depending on the layer, so only the mean of many is a prediction. A state's shares are as the DFT code divides it among the atoms, and another division would give other shares.", "zero_of_the_shifts": "The blank only adds HfO₂ to HfO₂, which should shift nothing, yet its vacuum step lies 0.26 ± 0.05 V from that of the stack with no layer, for an unknown cause. So the zero of these shifts is unsure by about that much, and those from the blank were mostly more negative than the measured ones. This layer's mean shift is negative from the blank and positive from the stack with no layer, so the calculation doesn't show which way it moves a threshold.", "threshold_shift_of_all_cells_V": {"mean": -0.043, "standard_error": 0.065, "cells": 127, "mean_from_the_stack_with_no_layer": 0.22}, "r2SCAN": {"vacuum_step_hafnia_less_silica_eV": -1.783, "slab_gap_eV": 2.81, "highest_filled_state_shares": {"O": 0.93, "Si": 0.01, "Hf": 0.03, "In": 0.04, "Ti": 0.0}, "lowest_empty_state_shares": {"O": 0.2, "Si": 0.02, "Hf": 0.01, "In": 0.0, "Ti": 0.77}, "threshold_shift_V": 0.554, "largest_force_left_eV_per_angstrom": 0.086, "dopants": {"In": {"effective_coordination_number": 4.93, "oxygen_bond_angstrom": 2.145, "share_of_its_oxygens_on_Si": 0.08, "share_of_its_oxygens_on_Hf": 0.92}, "Ti": {"effective_coordination_number": 4.06, "oxygen_bond_angstrom": 1.874, "share_of_its_oxygens_on_Si": 0.62, "share_of_its_oxygens_on_Hf": 0.38}}, "Si_O_Si_bridges": 43, "oxygens_on_one_Si": 10, "O_O_bonds": 0}, "structure_from_the_learned_potentials": {"cell_angstrom": [10.5, 10.5, 29.0], "elements": "O Si O O Si Si O O O O O Si O Si O Si O O Si O O O O Si Si O Si O Si O Si O O O Si Si O O Si O O O Si O Si O Si Si Si O O O Si Si O O O Si O O O O O O O Si O O O O O O O O O Hf Hf O O O O O O O O Hf O O O O O O O Hf O O O O O O Hf Hf O O O O Hf O Hf Hf O O O Hf Hf O O O O Hf O O O Hf O Hf O O O Hf Hf Hf O Hf O Hf O Hf Hf Hf Hf O O Hf In O O In O In In In O O O O In Ti O Ti O O O O O", "tags": "100000110010011000101101101111001010101110010001001100001110001000001010212211122222122112221212211112211111122111121221112122222222221111221111111111111111111111111", "positions_angstrom": [[8.301, 9.523, 9.673], [5.124, 1.172, 6.283], [5.323, 3.706, 8.621], [8.865, 1.651, 5.986], [7.66, 2.62, 6.505], [10.136, 1.412, 6.956], [7.54, 2.964, 13.617], [4.076, 0.419, 10.325], [8.237, 4.099, 6.253], [4.528, 6.225, 8.627], [10.128, 9.292, 11.696], [8.641, 9.618, 8.113], [7.549, 8.554, 5.262], [5.387, 0.73, 11.207], [2.736, 2.504, 11.71], [0.167, 6.698, 8.648], [8.772, 8.165, 7.411], [3.753, 8.69, 9.088], [3.037, 10.06, 9.456], [9.89, 0.076, 7.835], [8.872, 2.887, 10.834], [6.906, 4.396, 15.911], [0.75, 8.021, 7.851], [9.664, 7.731, 11.561], [0.699, 10.401, 11.26], [2.434, 0.303, 8.147], [7.179, 8.82, 10.622], [8.013, 7.85, 11.602], [2.183, 3.862, 11.018], [3.287, 4.408, 10.001], [5.025, 7.752, 8.672], [9.002, 6.321, 5.443], [6.214, 1.821, 10.339], [10.246, 2.674, 7.985], [0.328, 1.166, 13.793], [6.013, 2.256, 8.818], [5.432, 0.411, 17.871], [3.163, 4.462, 7.224], [10.17, 2.546, 9.773], [1.865, 4.87, 12.252], [4.955, 1.346, 12.616], [3.552, 1.296, 5.903], [1.809, 5.321, 6.922], [3.572, 3.202, 14.286], [9.44, 5.14, 6.471], [1.423, 5.681, 8.475], [2.34, 0.419, 6.537], [8.807, 2.88, 12.517], [8.935, 7.883, 5.803], [7.305, 10.165, 7.389], [1.844, 9.654, 10.442], [1.09, 2.555, 14.172], [4.047, 4.688, 8.616], [1.264, 8.144, 6.302], [5.156, 1.198, 7.921], [0.493, 4.634, 6.201], [6.195, 7.908, 9.749], [7.166, 2.916, 15.233], [0.112, 1.065, 10.284], [9.471, 5.82, 7.949], [0.996, 1.225, 6.132], [10.416, 8.448, 5.398], [9.706, 4.134, 12.988], [2.024, 6.709, 6.056], [6.22, 2.295, 5.793], [6.49, 9.203, 6.341], [7.465, 2.416, 8.109], [5.609, 8.139, 7.196], [10.218, 7.097, 10.15], [2.268, 9.375, 6.015], [0.815, 3.585, 10.195], [5.518, 10.246, 5.606], [4.479, 5.036, 23.688], [5.691, 4.976, 20.02], [6.963, 10.284, 21.921], [8.438, 3.285, 23.308], [4.224, 3.442, 19.608], [5.282, 8.581, 19.899], [9.982, 6.906, 12.878], [1.714, 3.282, 21.922], [4.481, 8.534, 23.685], [6.96, 3.286, 21.925], [9.686, 3.293, 21.72], [4.482, 1.535, 23.685], [6.999, 10.348, 14.791], [5.848, 5.036, 22.215], [4.439, 10.287, 21.728], [10.494, 5.062, 20.047], [5.716, 2.125, 15.469], [1.714, 6.782, 21.924], [2.039, 1.53, 23.735], [9.733, 1.537, 23.674], [8.417, 1.457, 19.789], [0.6, 5.032, 22.207], [0.084, 0.189, 15.015], [7.293, 8.536, 23.736], [2.038, 5.029, 23.737], [3.172, 1.745, 19.629], [3.754, 0.031, 14.524], [5.727, 1.626, 20.078], [9.47, 10.219, 19.554], [0.603, 8.531, 22.205], [4.435, 6.787, 21.73], [7.984, 10.3, 17.898], [2.706, 7.122, 18.647], [8.014, 6.464, 18.326], [7.037, 1.704, 18.369], [8.031, 3.629, 18.662], [5.293, 0.092, 15.804], [0.604, 1.531, 22.204], [7.294, 1.534, 23.735], [5.513, 3.202, 17.935], [2.782, 9.876, 18.599], [0.344, 7.539, 14.595], [9.739, 3.119, 19.622], [2.039, 8.533, 23.736], [1.357, 0.499, 12.674], [6.962, 6.784, 21.926], [1.716, 10.282, 21.919], [4.046, 3.13, 16.245], [0.222, 6.805, 17.964], [0.615, 3.221, 18.166], [9.732, 5.037, 23.681], [6.733, 4.99, 17.863], [9.734, 8.533, 23.676], [8.439, 6.783, 23.309], [4.434, 3.29, 21.73], [9.686, 6.786, 21.72], [7.292, 5.034, 23.738], [3.184, 3.281, 23.314], [8.44, 10.283, 23.306], [5.851, 1.534, 22.214], [9.689, 10.285, 21.72], [3.186, 10.281, 23.311], [0.345, 8.546, 19.994], [9.53, 6.929, 19.584], [0.379, 1.403, 20.077], [4.318, 6.62, 19.618], [3.186, 6.781, 23.314], [5.852, 8.535, 22.213], [4.361, 0.039, 19.571], [3.252, 4.269, 17.643], [5.423, 6.513, 17.958], [1.456, 8.508, 17.924], [6.954, 8.19, 14.61], [8.931, 8.303, 15.254], [6.333, 9.93, 11.428], [8.804, 10.434, 15.938], [9.467, 1.458, 12.957], [3.398, 8.439, 14.339], [6.768, 8.349, 18.252], [1.646, 1.331, 18.195], [3.04, 4.99, 20.073], [8.078, 2.035, 16.299], [0.814, 5.614, 14.971], [5.822, 8.714, 16.437], [1.567, 5.181, 18.436], [3.303, 1.758, 13.272], [0.17, 10.244, 17.871], [0.841, 4.388, 13.671], [1.72, 8.112, 13.352], [3.123, 1.56, 16.7], [8.27, 8.566, 19.78], [5.203, 7.693, 13.806], [1.807, 8.265, 16.003]]}, "structure_after_r2SCAN": {"cell_angstrom": [10.5, 10.5, 29.0], "elements": "O Si O O Si Si O O O O O Si O Si O Si O O Si O O O O Si Si O Si O Si O Si O O O Si Si O O Si O O O Si O Si O Si Si Si O O O Si Si O O O Si O O O O O O O Si O O O O O O O O O Hf Hf O O O O O O O O Hf O O O O O O O Hf O O O O O O Hf Hf O O O O Hf O Hf Hf O O O Hf Hf O O O O Hf O O O Hf O Hf O O O Hf Hf Hf O Hf O Hf O Hf Hf Hf Hf O O Hf In O O In O In In In O O O O In Ti O Ti O O O O O", "tags": "100000110010011000101101101111001010101110010001001100001110001000001010212211122222122112221212211112211111122111121221112122222222221111221111111111111111111111111", "positions_angstrom": [[8.27, 9.542, 9.673], [5.124, 1.172, 6.283], [5.323, 3.706, 8.621], [8.865, 1.651, 5.986], [7.66, 2.62, 6.505], [10.136, 1.412, 6.956], [7.746, 3.161, 13.253], [3.968, 0.446, 10.359], [8.237, 4.099, 6.253], [4.528, 6.225, 8.627], [10.08, 9.312, 11.629], [8.641, 9.618, 8.113], [7.549, 8.554, 5.262], [5.315, 0.77, 11.19], [2.563, 2.561, 11.726], [0.167, 6.698, 8.648], [8.772, 8.165, 7.411], [3.753, 8.69, 9.088], [3.011, 10.038, 9.438], [9.89, 0.076, 7.835], [9.006, 2.897, 10.751], [7.04, 4.534, 15.479], [0.75, 8.021, 7.851], [9.619, 7.744, 11.544], [0.706, 10.344, 11.144], [2.434, 0.303, 8.147], [7.13, 8.86, 10.613], [7.954, 7.94, 11.663], [2.172, 3.954, 10.977], [3.344, 4.385, 10.007], [5.025, 7.752, 8.672], [9.002, 6.321, 5.443], [6.201, 1.803, 10.326], [10.246, 2.674, 7.985], [0.469, 0.974, 13.686], [6.013, 2.256, 8.818], [5.804, 0.618, 17.408], [3.163, 4.462, 7.224], [10.265, 2.562, 9.704], [1.978, 5.022, 12.172], [4.872, 1.489, 12.544], [3.552, 1.296, 5.903], [1.809, 5.321, 6.922], [3.396, 3.537, 14.042], [9.44, 5.14, 6.471], [1.423, 5.681, 8.475], [2.34, 0.419, 6.537], [9.108, 2.891, 12.396], [8.935, 7.883, 5.803], [7.305, 10.165, 7.389], [1.778, 9.522, 10.313], [1.34, 2.222, 14.24], [4.047, 4.688, 8.616], [1.264, 8.144, 6.302], [5.156, 1.198, 7.921], [0.493, 4.634, 6.201], [6.202, 7.894, 9.743], [7.336, 3.057, 14.822], [0.22, 1.084, 10.216], [9.471, 5.82, 7.949], [0.996, 1.225, 6.132], [10.416, 8.448, 5.398], [10.21, 3.921, 12.947], [2.024, 6.709, 6.056], [6.22, 2.295, 5.793], [6.49, 9.203, 6.341], [7.465, 2.416, 8.109], [5.609, 8.139, 7.196], [10.146, 7.109, 10.126], [2.268, 9.375, 6.015], [0.859, 3.661, 10.1], [5.518, 10.246, 5.606], [4.888, 5.211, 23.198], [6.077, 5.14, 19.521], [7.373, 10.46, 21.43], [8.848, 3.46, 22.817], [4.571, 3.607, 19.154], [5.677, 8.745, 19.416], [9.893, 6.87, 12.835], [2.123, 3.457, 21.431], [4.89, 8.709, 23.194], [7.37, 3.461, 21.435], [10.095, 3.469, 21.23], [4.891, 1.71, 23.195], [6.993, 10.412, 14.248], [6.258, 5.211, 21.725], [4.848, 10.462, 21.238], [10.893, 5.238, 19.548], [5.886, 2.277, 14.936], [2.123, 6.957, 21.434], [2.448, 1.705, 23.245], [10.143, 1.712, 23.183], [8.821, 1.641, 19.314], [1.009, 5.207, 21.716], [0.154, -0.173, 14.735], [7.702, 8.711, 23.246], [2.448, 5.205, 23.246], [3.55, 1.897, 19.135], [3.719, 0.005, 14.255], [6.115, 1.78, 19.616], [9.856, 10.405, 19.08], [1.012, 8.706, 21.714], [4.844, 6.962, 21.239], [8.334, 10.458, 17.461], [3.028, 7.298, 18.252], [8.35, 6.598, 17.924], [7.408, 1.872, 17.913], [8.438, 3.78, 18.128], [5.355, 0.248, 15.404], [1.013, 1.706, 21.714], [7.703, 1.709, 23.245], [5.867, 3.356, 17.504], [3.257, 10.046, 18.0], [0.403, 7.489, 14.461], [10.136, 3.294, 19.124], [2.448, 8.708, 23.245], [1.463, 0.398, 12.508], [7.372, 6.96, 21.435], [2.125, 10.458, 21.428], [4.408, 3.438, 15.782], [0.522, 7.016, 17.443], [1.002, 3.405, 17.649], [10.141, 5.212, 23.191], [7.063, 5.138, 17.46], [10.143, 8.708, 23.186], [8.849, 6.958, 22.818], [4.843, 3.465, 21.24], [10.096, 6.961, 21.229], [7.701, 5.21, 23.248], [3.594, 3.456, 22.824], [8.849, 10.458, 22.815], [6.26, 1.709, 21.723], [10.099, 10.461, 21.229], [3.595, 10.456, 22.821], [0.738, 8.711, 19.515], [9.897, 7.104, 19.108], [0.786, 1.612, 19.599], [4.68, 6.791, 19.137], [3.595, 6.956, 22.824], [6.261, 8.71, 21.723], [4.762, 0.2, 19.083], [3.63, 4.471, 17.24], [5.764, 6.673, 17.468], [1.823, 8.717, 17.509], [6.955, 8.214, 14.159], [8.852, 8.258, 15.033], [6.223, 9.942, 11.394], [8.74, 10.433, 15.392], [9.592, 1.412, 12.932], [3.421, 8.433, 13.907], [7.146, 8.502, 17.737], [2.05, 1.533, 17.678], [3.411, 5.165, 19.626], [8.236, 2.128, 15.834], [1.068, 5.565, 14.85], [5.976, 8.918, 16.049], [1.908, 5.39, 17.921], [3.206, 1.824, 13.238], [0.611, 10.454, 17.483], [1.347, 4.24, 13.699], [1.648, 8.036, 13.09], [3.594, 1.776, 16.21], [8.664, 8.74, 19.291], [5.197, 7.601, 13.461], [2.066, 8.268, 15.629]]}, "run_times": ["melt and quench of 2 cells with the learned potential PET-MAD, 64 runs (165 atoms): 2,012 to 5,506 s each on 4 vCPUs (AMD EPYC, Intel Xeon).", "r²SCAN relaxation, 127 runs (165 atoms): 102 to 1,129 s each on 16 vCPUs (AMD EPYC, Intel Xeon).", "HSE06 single point, 4 runs (165 atoms): 474 to 1,427 s each on 16 vCPUs (AMD EPYC, Intel Xeon)."]}